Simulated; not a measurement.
{"formula": "Sc5Ga2Te", "space_group": "I4/mcm", "property": "plasma frequency and Fermi velocity", "method": {"name": "r²SCAN", "program": "The DFT code and BoltzTraP2 26.3.1", "known_error": "In our tests on 28 metals, its plasma frequencies missed the measured ones by 13% in the median and were mostly too high, most of all in the magnets Fe and FeSn, at 1.7 and 2.6 times the measured."}, "notes": ["BoltzTraP2 interpolated the bands from 399 irreducible k-points. The sums over the Fermi surface are at 300 K, without spin–orbit coupling. The plasma frequency is Drude's, unscreened. All electrons are taken to have one mean free path λ, which isn't calculated. Correlations that make electrons heavier are left out.", "These are the figures of the magnetic order that is given, and can change much with that order.", "The remaining notes are on the crystal's structure and ground state.", "r²SCAN can give a metal moments that are too large, or that the real one lacks, and can choose the wrong order."], "structure": {"cell": {"a": 7.279, "c": 12.985}, "sites": [["Sc", "4c", 0, 0, 0], ["Sc", "16l", 0.1625, 0.6625, 0.1439], ["Ga", "8h", 0.3684, 0.8684, 0], ["Te", "4a", 0, 0, 0.25]], "relaxed_in": "r²SCAN", "starting_structure": "a calculated one from the Alexandria database"}, "values": {"plasma_frequency_eV": 1.89, "rms_fermi_velocity_1e5_m_per_s": 2.06, "resistivity_times_mean_free_path_1e-16_ohm_m2": 31.4, "lowest_plasma_frequency_eV": 1.86, "highest_plasma_frequency_eV": 1.95, "resistivity_times_mean_free_path_along_best_axis_1e-16_ohm_m2": 31.2, "resistivity_times_mean_free_path_along_worst_axis_1e-16_ohm_m2": 32.0, "spin_polarisation_of_current_percent": 31}, "ground_state": {"method": "r²SCAN", "program": "dft", "energy_above_hull_meV_per_atom": 28, "magnetic_order": "ferromagnetic"}, "notes_on_the_results": {"notes": ["The plasma frequency is 1.86 eV in the ab plane and 1.95 along c, with a root mean square of 1.89.", "The resistivity times λ is 31.2 × 10⁻¹⁶ Ω m² in the ab plane and 32.0 along c, with a harmonic mean of 31.4.", "The mean plasma frequency is 1.53 eV for the majority spin and 1.11 eV for the minority spin, which add in squares. In these sums the two spins have 0.59 and 0.10 states per eV and atom, with root-mean-square velocities of 1.80 and 3.15 × 10⁵ m/s. With one relaxation time, the current's spin polarisation is 31%, in favour of the majority spin."]}, "run_times": {"this_property": ["r²SCAN single point with band energies, 7 runs (16 atoms, 245 k-points, spin-polarised): from 30 s (bands at 180 k-points) to 3.3 min (bands at 320 k-points) on 16 vCPUs, summing to 10 min.", "BoltzTraP2, band interpolation and Boltzmann transport, 4 runs (16 atoms): from 6 s (19 bands, 66 irreducible k-points) to 9 s (19 bands, 399 irreducible k-points) on 4 vCPUs (AMD EPYC), summing to 29 s.", "Together these used 2.8 vCPU-hours."]}}